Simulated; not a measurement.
{"formula": "TlNiF3", "space_group": "P6_3/mmc", "property": "magnetic ground state among collinear orders", "method": {"name": "r²SCAN+U (U = 2.4 eV on Ni)", "program": "dft", "known_error": "On oxides and halides with a U in our tests, it told rightly whether a magnet has a net moment or is an antiferromagnet in 158 of 184, missed measured ordered moments by 0.3 μB on average, and gave an order to 10 of 11 that really have none. Its competing phases and elements may have used one too. Put on one zero, their energies agreed within 0.13 meV per atom in nine of ten, but about one magnetic run in fifty ended in another state."}, "notes": ["The moments are spins alone, and a site's is that within a sphere whose radius is about 0.4 of its atom's shortest bond.", "A label such as Ni1 counts that element's sites, in the structure's order.", "The values with spin–orbit coupling rest on a further run, with no atom moved and the spins started along c. All the others leave it out.", "In our tests on five chlorides and bromides, the gap in r²SCAN with a U was up to 1.5 eV too narrow. We have tested no fluoride, whose gap may be several eV too narrow."], "caution": "Some of these results are doubtful; see the notes after them.", "structure": {"cell": {"a": 5.857, "c": 14.327}, "sites": [["Tl", "2b", 0, 0, 0.25], ["Tl", "4f", "1/3", "2/3", 0.0949], ["Ni", "2a", 0, 0, 0], ["Ni", "4f", "1/3", "2/3", 0.6545], ["F", "6h", 0.5183, 0.0366, 0.25], ["F", "12k", 0.1658, 0.3316, 0.5794]], "relaxed_in": "r²SCAN+U (U = 2.4 eV on Ni)", "starting_structure": "a calculated one from the Materials Cloud three-dimensional crystals database, as copied in the data set Massive Atomic Diversity"}, "values": {"magnetic_order": "ferrimagnetic", "kind_of_order_is_decided_in_this_method": true, "net_moment_μB_per_formula_unit": 0.67, "magnetisation_T": 0.11, "site_moments_μB": {"Ni1": -1.75, "Ni2": 1.74, "F1": 0.06}, "with_spin_orbit": {"sizes_of_spin_moments_μB": {"Ni": 1.74}, "net_spin_moment_μB_per_formula_unit": 0.67}, "without_it_on_the_same_k_points": {"sizes_of_spin_moments_μB": {"Ni": 1.74}, "net_spin_moment_μB_per_formula_unit": 0.67}, "list_of_orders": [{"order": "the ground state's order (spins opposed in none of the Ni2–Ni2 pairs at 2.73 Å, all of the Ni1–Ni2 pairs at 4.05 Å and all at 6.00 Å)", "energy_meV_per_magnetic_atom": -42}, {"order": "spins opposed in all of the Ni2–Ni2 pairs at 2.73 Å, all of the Ni1–Ni2 pairs at 4.05 Å and none at 6.00 Å", "energy_meV_per_magnetic_atom": -40}, {"order": "spins opposed in half of the Ni2–Ni2 pairs at 2.73 Å, 3/4 of the Ni1–Ni2 pairs at 4.05 Å and 1/4 at 6.00 Å", "energy_meV_per_magnetic_atom": -31}, {"order": "parallel spins", "energy_meV_per_magnetic_atom": 0}]}, "measured": ["Measured: saturation moment per atom 0.084 μB (6H, 77 K)."], "ground_state": {"method": "r²SCAN+U", "program": "dft", "energy_above_hull_meV_per_atom": 0}, "notes_on_the_results": {"notes": ["By their coarse meshes of k-points, the list's energies can be several meV off.", "Spins are parallel out to 2.74 Å, and opposed in all of the Ni1–Ni2 pairs at 4.04 Å and in none of the Ni2–Ni2 pairs at 5.57 Å. The pairs that F bridges at over 140° are Ni–F–Ni at 4.04 Å (178°), all opposed.", "This is the lowest state found from 19 collinear starts. The list's distances and energies, per Ni, are from rougher runs with fewer k-points, on the structure relaxed from parallel spins. With the two compared states relaxed and with the full k-points, this state lies 42 meV per Ni below parallel spins. The list leaves out further states, from −31 up."]}}